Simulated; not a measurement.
{"formula": "IrAl", "space_group": "Pm-3m", "property": "core-level shift in X-ray photoemission", "of": {"line": "Al 2p", "reference": "aluminium, in space group 225"}, "method": {"name": "r²SCAN without spin–orbit coupling, with a core electron lifted to the Fermi level on one atom in a supercell of 32 atoms, and the valence electrons relaxed (ΔSCF). Our own script subtracts the reference crystal's result", "program": "VASP 6.6.1", "known_error": "In our tests on 43 lines of metals it missed the measured shifts by 0.3 eV on average, and Pd's and Pt's in intermetallics were about 0.6 too high."}, "notes": ["A positive shift is a higher binding energy than the reference's. The initial-state part is from the level's depth in the ground state, and the screening part is positive where the hole is screened less well than in the reference. Satellites, vibrations and surfaces are left out.", "The level's depth is from the crystal's own cell, and the screening part from two runs of the supercell with the same settings, with the hole and without. There the hole's atom is a species of its own, and the others may have softer PAW files.", "The reference was calculated at its measured structure."], "values": {"binding_energy_from_the_fermi_level_eV": 73.58, "binding_energy_shift_eV": 0.88, "initial_state_part_eV": 0.21, "screening_part_eV": 0.67, "counted_from": "the Fermi level", "reference_counted_from": "the Fermi level"}, "structure": {"cell": {"a": 2.993}, "sites": [["Ir", "1a", 0, 0, 0], ["Al", "1b", 0.5, 0.5, 0.5]], "relaxed_in": "r²SCAN", "starting_structure": "a calculated one from the Materials Project"}, "ground_state": {"method": "r²SCAN", "program": "our DFT code", "energy_above_hull_meV_per_atom": 0, "magnetic_order": "none"}, "run_times": {"this_property": ["VASP, r²SCAN ground state with its core levels, 2 runs: 12 s (1 atom, 23×23×23 k-mesh) and 27 s (2 atoms, 8,788 k-points) on 16 vCPUs (AMD EPYC).", "VASP, r²SCAN ΔSCF core-level binding energy from a ground state and a core-hole run, 2 runs (4×4×4 k-mesh): 77 s (27 atoms) and 2.2 min (32 atoms) on 16 vCPUs (AMD EPYC).", "Together these used 67 vCPU-minutes.", "Its runs, timed or not, include those on its reference."]}}